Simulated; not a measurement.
{"formula": "PdPb2", "space_group": "I4/mcm", "property": "relaxed structure and formation energy", "method": {"name": "r²SCAN", "program": "dft", "known_error": "On alloys and other crystals with few anions or none in our tests, it missed measured formation enthalpies by 0.05 eV per atom and volumes by 1.5% on average. Its competing phases and elements may have used one too. Put on one zero, their energies agreed within 0.13 meV per atom in nine of ten, but about one magnetic run in fifty ended in another state."}, "notes": ["A learned potential took the relaxation's first steps, and DFT finished it. No distortion of lower symmetry was looked for, except any that an order of spins or orbitals brings, so the crystal may be unstable against one.", "The hull is built from a list of measured and predicted phases of these elements, in the same method. Most of those were relaxed by a learned potential and then loosely by DFT, which in a few left the potential's cell as it was.", "In our tests the cohesive energies of 22 transition metals missed by 0.4 eV per atom on average, and a compound carries its elements' errors in proportion.", "Without spin–orbit coupling, which lowers free atoms of Tl, Pb, Bi and Po, the cohesive energy is too high.", "The states at the Fermi level are averaged over about 0.1 eV.", "The formation energy is relative to fcc Pd (ferromagnetic in r²SCAN, unlike the real metal; the moments lower it by about 10 meV per atom) and fcc Pb."], "structure": {"cell": {"a": 6.928, "c": 5.908}, "sites": [["Pd", "4a", 0, 0, 0.25], ["Pb", "8h", 0.1637, 0.6637, 0]], "relaxed_in": "r²SCAN", "before_relaxation": {"source": "a measured one from the Crystallography Open Database", "space_group": "I4/mcm", "cell": {"a": 6.865, "c": 5.844}, "sites": [["Pd", "4a", 0, 0, 0.25], ["Pb", "8h", 0.1636, 0.6636, 0]]}}, "values": {"formation_energy_eV_per_atom": -0.218, "energy_above_hull_meV_per_atom": 0, "cohesive_energy_eV_per_atom": 3.46, "band_gap_eV": 0.0, "states_at_fermi_level_per_eV_per_atom": 0.5, "unenhanced_sommerfeld_coefficient_mJ_per_K2_per_mol_of_atoms": 1.18, "density_g_per_cm3": 12.2, "volume_Å3_per_atom": 23.63, "magnetic_order": "none", "formation_energy_with_spin_orbit_eV_per_atom": -0.19, "band_gap_with_spin_orbit_eV": 0.0, "states_at_fermi_level_with_spin_orbit_per_eV_per_atom": 0.51, "dimensions_of_bonding": 3, "is_polar": false, "nearest_neighbours_Å": {"Pd–Pd": 2.95, "Pd–Pb": 2.98}, "neighbours": {"Pd": "2 Pd at 2.95 Å and 8 Pb at 2.98 Å", "Pb": "4 Pd at 2.98 Å and 11 Pb at 3.21 to 3.72 Å"}, "lowest_mixture_of_other_formulas": [{"formula": "PdPb3", "space_group": "Cmce", "share_of_atoms": 0.533, "formation_energy_eV_per_atom": -0.177, "structure_is_by_analogy": true}, {"formula": "Pd3Pb4", "space_group": "C2/m", "share_of_atoms": 0.467, "formation_energy_eV_per_atom": -0.26, "structure_is_from": "Alexandria"}], "energy_above_that_mixture_meV_per_atom": -2}, "measured": ["Measured at an unlisted temperature: a = 6.865 Å and c = 5.844 Å (Havinga et al., Journal of the Less-Common Metals 27, 169, 1972; COD 1524520). The relaxed volume is 3.0% larger. In the measured cell, the relaxed fractional coordinates put every atom within 0.01 Å of its measured place.", "The measured Debye temperature is 152 K, from the low-temperature heat capacity, on a single crystal (Arushi et al., arXiv:2103.06591, 2021).", "The measured electron–phonon coupling is 0.67, by McMillan's formula with μ* = 0.13, from the critical temperature, on a single crystal (Arushi et al., arXiv:2103.06591, 2021).", "The measured superconducting critical temperature is 3 K, by heat capacity, on a single crystal (Chamorro et al., 2021).", "The measured Sommerfeld coefficient is 6.32 mJ/K² per mole of formula units, by heat capacity, on a single crystal (Chamorro et al., 2021).", "Measured: Sommerfeld coefficient 2.11 mJ/(K² mol of atoms) (by heat capacity, on a single crystal).", "Measured: band gap 0 eV (C16, a metal, no gap).", "Measured: volume 22.95 Å³/atom (diffraction)."], "notes_on_the_results": {"notes": ["The values with spin–orbit coupling rest on a further run, with no atom moved. All the others leave it out. In our tests on four compounds of Pb, formation energies lay 0.12 eV per atom below measured enthalpies on average without the coupling, and 0.03 below with it. The coupling's change in the states at the Fermi level is only rough, above all near a band's edge, since its tetrahedra aren't corrected for the bands' curvature.", "Another structure of this formula, one built by analogy in space group I4_1/acd, lies 2 meV per atom below the crystal, which counts as a tie, and its volume is about 4% larger.", "The relaxed crystal is itself among the listed phases, one from the Materials Project, and the Materials Project or the COD lists a sample in its space group.", "No lower state came from starting with parallel or opposed spins."]}, "run_times": {"relaxation_and_ground_state": ["r²SCAN single point, 10 runs: from 7 s (6 atoms, 6×6×6 k-mesh, light settings) to 16 s (12 atoms, 108 k-points, spin-polarised, light settings) on 4 vCPUs (AMD EPYC), summing to 1.9 min.", "r²SCAN single point (12 atoms, 108 k-points, spin-polarised, light settings): 13 s on 16 vCPUs (AMD EPYC).", "r²SCAN relaxation (6 atoms, 256 k-points, 4 steps): 11 s on 4 vCPUs (AMD EPYC).", "r²SCAN single point with band energies (6 atoms, 7×7×7 k-mesh, bands at 150 k-points): 17 s on 4 vCPUs (AMD EPYC).", "r²SCAN single point with density of states (6 atoms, 5×5×5 k-mesh, 10×10×10 k-mesh for the density of states): 11 s on 4 vCPUs (AMD EPYC).", "r²SCAN+SOC single point with density of states (6 atoms, 5×5×5 k-mesh, 10×10×10 k-mesh for the density of states): 13 s on 16 vCPUs (AMD EPYC).", "Together these used 17 vCPU-minutes."]}}